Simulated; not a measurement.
{"series": "Loss of Me from MMe2(OH)2 as a radical, in the gas", "what_changes": "the central atom, M", "about": "These values are gathered from the members' own records, and the series may have further members that aren't given here. A pair of members is compared in the methods that have both. The methods disagree on it if two put it in opposite orders, each by more than any stated margin, and it's otherwise too close to tell if one is within that margin. Signs are counted likewise. A percentage is null where the mean size is within the margin. Agreement between methods doesn't show that they're right.", "quantities": [{"quantity": "the reaction's enthalpy at 298 K, in kJ/mol", "methods_and_checks": ["Single points, in Gaussian bases, on PBE0-D3(BJ) structures, with shared vibrational and spin–orbit terms. CCSD(T) is in a triple-zeta basis, with MP2's correction to quadruple zeta. A member may never have been made. The check that follows covers only the members that are marked as within it. On 36 measured main-group bond enthalpies (nearly all to H, halogens or alkyls, and none of them to Ga or In), ωB97M-V is off by a mean of 10 kJ/mol (3.1%), and passes the marks that were set beforehand."], "members": [{"member": "SiMe2(OH)2", "note": "It's within the check.", "ωB97M-V": 405.9, "PBE0-D3(BJ)": 383.5, "r²SCAN-D4": 366.8, "ωB97M(2)": 404.1, "CCSD(T)": 396.9}, {"member": "GeMe2(OH)2", "note": "It's within the check.", "ωB97M-V": 334.9, "PBE0-D3(BJ)": 326.2, "r²SCAN-D4": 306.7, "ωB97M(2)": 343.1, "CCSD(T)": 342.0}, {"member": "SnMe2(OH)2", "note": "It's within the check.", "ωB97M-V": 285.8, "PBE0-D3(BJ)": 275.1, "r²SCAN-D4": 253.7, "ωB97M(2)": 290.8, "CCSD(T)": 288.9}], "agreement": {"margin": 4.0, "all methods": {"on_each_member's_sign": {"agree": 3, "disagree": 0}, "on_each_pair's_order": {"agree": 3, "disagree": 0}}, "PBE0-D3(BJ) against ωB97M-V": {"on_each_member's_sign": {"agree": 3, "disagree": 0}, "on_each_pair's_order": {"agree": 3, "disagree": 0}, "mean_difference": -13.9, "mean_absolute_difference_as_percent_of_the_mean_size": 4.1, "mean_absolute_difference_in_changes_between_members_as_percent_of_their_mean_size": 11.4}, "r²SCAN-D4 against ωB97M-V": {"on_each_member's_sign": {"agree": 3, "disagree": 0}, "on_each_pair's_order": {"agree": 3, "disagree": 0}, "mean_difference": -33.1, "mean_absolute_difference_as_percent_of_the_mean_size": 9.7, "mean_absolute_difference_in_changes_between_members_as_percent_of_their_mean_size": 9.1}, "ωB97M(2) against ωB97M-V": {"on_each_member's_sign": {"agree": 3, "disagree": 0}, "on_each_pair's_order": {"agree": 3, "disagree": 0}, "mean_difference": 3.8, "mean_absolute_difference_as_percent_of_the_mean_size": 1.5, "mean_absolute_difference_in_changes_between_members_as_percent_of_their_mean_size": 8.3}, "CCSD(T) against ωB97M-V": {"on_each_member's_sign": {"agree": 3, "disagree": 0}, "on_each_pair's_order": {"agree": 3, "disagree": 0}, "mean_difference": 0.4, "mean_absolute_difference_as_percent_of_the_mean_size": 1.9, "mean_absolute_difference_in_changes_between_members_as_percent_of_their_mean_size": 13.4}}}, {"quantity": "the length of the bond that breaks, in Å", "methods_and_checks": ["Relaxed in PBE0-D3(BJ), in the DFT code. On 33 measured gas-phase bond lengths, PBE0-D3(BJ) is off by a mean of 0.009 Å (0.5%), and passes the marks that were set beforehand."], "members": [{"member": "SiMe2(OH)2", "PBE0-D3(BJ)": 1.856}, {"member": "GeMe2(OH)2", "PBE0-D3(BJ)": 1.929}, {"member": "SnMe2(OH)2", "PBE0-D3(BJ)": 2.125}]}]}